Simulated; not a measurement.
{"formula": "CdZn4Te4S", "space_group": "Imm2", "property": "piezoelectric response", "method": {"name": "r²SCAN+rVV10, from the Berry phases and stresses of strained cells, the Born charges and the vibrations at Γ, at 0 K, with the response to a field in r²SCAN", "program": "dft", "known_error": "In our tests of r²SCAN on three crystals like wurtzite, d₃₃ was 2 to 20% from the measured one, and a soft crystal's coefficients, or those whose electrons' and atoms' parts largely cancel, can be much further off."}, "notes": ["The coefficients are the independent ones of one domain, in Voigt's notation, with x along a and y in the plane of a and b. e is for a held strain, and d for a free crystal.", "The values leave out spin–orbit coupling.", "The remaining notes are on the crystal's structure and ground state.", "The gap in r²SCAN+rVV10 is typically 20 to 30% too narrow, by our tests.", "With spin–orbit coupling a gap in r²SCAN+rVV10 is usually too narrow, so it needn't be nearer the real one than the gap without."], "caution": "Some of these results are doubtful; see the notes after them.", "structure": {"cell": {"a": 4.276, "b": 21.19, "c": 6.039}, "sites": [["Cd", "2a", 0, 0, 0], ["Zn", "4d", 0, 0.2031, 0.0543], ["Zn", "4d", 0, 0.4078, 0.0528], ["Te", "4d", 0, 0.1009, 0.3018], ["Te", "4d", 0, 0.3045, 0.3023], ["S", "2b", 0, 0.5, 0.2638]], "relaxed_in": "r²SCAN+rVV10", "starting_structure": "a calculated one, made by putting other elements into a structure from the Materials Project or the Crystallography Open Database and relaxing it with the learned potential PET-OMat"}, "values": {"largest_longitudinal_e_C_per_m2": 0.04, "largest_longitudinal_d_pC_per_N": 0.6, "largest_shear_d_pC_per_N": 0.8, "size_of_hydrostatic_d_pC_per_N": 0.4, "largest_longitudinal_g_mV_m_per_N": 6.4, "largest_thickness_coupling_k2_percent": 0.0, "largest_shear_thickness_coupling_k2_percent": 0.0, "largest_clamped_film_e31f_C_per_m2": 0.03, "largest_harvesting_figure_GPa": 0.0, "e_C_per_m2": {"e15": -0.02, "e24": 0.03, "e31": 0.0, "e32": 0.03, "e33": 0.03}, "d_pC_per_N": {"d15": -0.5, "d24": 0.8, "d31": -0.4, "d32": 0.1, "d33": 0.6}, "elastic_constants_GPa": {"C11": 92.4, "C12": 26.5, "C13": 44.8, "C22": 91.6, "C23": 44.1, "C33": 74.1, "C44": 32.6, "C55": 31.4, "C66": 14.6}}, "ground_state": {"method": "r²SCAN+rVV10", "program": "dft", "energy_above_hull_meV_per_atom": 28, "magnetic_order": "none"}, "notes_on_the_results": {"notes": ["The longitudinal e is largest in size along (x, y, z) = (0.00, 0.66, 0.75), at +0.04 C/m². Of that, −0.63 comes from the electrons with the atoms held, and +0.67 from the atoms' shifts.", "A plate's most nearly longitudinal thickness vibration has a coupling k² of under 0.1%, however the plate is cut. A shear thickness vibration's k² is under 0.1% in any cut.", "In a film that its substrate holds in the plane, the transverse coefficient e₃₁,f, which is the charge on its faces for a stretch in the plane, is up to 0.03 C/m² in size, with the film's normal along (x, y, z) = (0.82, 0.00, 0.58). The harvesting figure e₃₁,f²/ε is under 0.1 GPa.", "In size, the largest longitudinal d is 0.6 pC/N, along (x, y, z) = (0.00, 0.36, 0.93). The largest voltage coefficient g of a plate with electrodes on its faces, which is d over the free crystal's permittivity, both along its normal, is 6.4 mV m/N, along (x, y, z) = (0.00, 0.37, 0.93). The largest shear coefficient of any cut is 0.8 pC/N in size, with the field along (x, y, z) = (0.52, 0.00, 0.85), and the shear in a plane that contains the field. The hydrostatic coefficient, which is the polarisation that an equal pressure on all sides gives, is 0.4 pC/N in size. For a field along the polar axis, in whichever sense gives the larger result, the least of the three principal strain coefficients is −0.4 pC/N. That is no further from zero than its error of 0.8 pC/N, so its sign isn't settled.", "No total e here reaches 0.1 C/m², and two programs' values can differ by 0.02 C/m², so e and the figures that follow from it are rough."]}, "run_times": {"this_property": ["r²SCAN+rVV10 finite-difference Γ-point phonons with their ground state (10 atoms, 64 k-points): 94 s on 16 vCPUs (AMD EPYC).", "r²SCAN DFPT permittivity and Born charges with their ground state (10 atoms, 64 k-points, 432-point k-mesh for the density and further k-points of its own for the field's response): 1.8 min on 16 vCPUs (AMD EPYC).", "r²SCAN+rVV10 single point with Berry-phase polarisation, 7 runs (10 atoms, 8×8×8 k-mesh): 1.8 to 2.7 min each on 16 vCPUs (AMD EPYC), summing to 15 min.", "Together these used 4.8 vCPU-hours."]}}